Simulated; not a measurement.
{"formula": "NiZnSn", "space_group": "F-43m", "property": "vacancy", "of": {"defect": "Zn vacancy", "ends_as": "Ni on Zn's site beside a vacancy of Ni", "charge": 0}, "method": {"name": "r²SCAN supercell, relaxed in a fixed cell", "program": "dft", "known_error": "In 25 pure metals the vacancy's energy was 0.3 eV from the measured one on average and up to 1.1 eV off; no alloy or metallic compound was checked, and of magnetic compounds only two oxides, whose O vacancies were 0.3 and 0.9 eV too high."}, "notes": ["It is in a supercell of 48 atoms that repeats every 10.2 Å.", "In the compound the chemical potential of Zn is at most its element's, and wherever it is lower, the vacancy costs less by as much.", "The values leave out spin–orbit coupling."], "caution": "Some of these results are doubtful; see the notes after them.", "structure": {"cell": {"a": 5.88}, "sites": [["Ni", "4a", 0, 0, 0], ["Zn", "4c", 0.25, 0.25, 0.25], ["Sn", "4d", 0.75, 0.75, 0.75]], "relaxed_in": "r²SCAN", "starting_structure": "a calculated one from the Open Quantum Materials Database"}, "values": {"formation_energy_with_its_atom_put_in_its_element_eV": 1.14, "the_same_with_no_atom_moved_eV": 1.56, "element_as": "hcp Zn (space group P6_3/mmc)", "change_of_net_moment_muB": 0.0}, "ground_state": {"method": "r²SCAN", "program": "dft", "energy_above_hull_meV_per_atom": 36, "magnetic_order": "none"}, "notes_on_the_results": {"notes": ["The energy with no atom moved is rough, since it adds the gain by relaxing as found on the relaxation's coarser k-points.", "Relaxing moves the nearest atoms: 4 Ni by between 2.54 Å inwards and 0.03 Å outwards; 6 Sn by 0.09 to 0.23 Å inwards. One Ni atom moves into the empty site and leaves its own, so the defect is an antisite beside a vacancy of Ni. The distances that shorten by 0.4 Å or more, to under 3.6 Å, are 3 Ni–Ni from 4.16 to 2.57 Å and 3 Ni–Sn from 4.88 to 2.84 Å.", "The final run's finer k-points raised the vacancy's energy by 0.14 eV, which is included. A learned potential (PET-OMat) gave DFT its first guess. It also pushed the atoms around this vacancy to look for other minima, and the lowest that it reached in that way led DFT to the form that counts. Such a search can miss a still lower one. Also relaxed: the same site from its first guess, 0.39 eV higher (its largest move is Ni's 0.06 Å). That comparison is only on the relaxation's coarser k-points."]}, "run_times": {"this_property": ["The learned potential PET-OMat, relaxations of a supercell with a vacancy (47 atoms, 1 defect position): 23 s on 16 vCPUs (AMD EPYC).", "r²SCAN relaxation in a fixed cell, 3 runs (3×3×3 k-mesh, 4 steps): from 28 s to 45 s (both of those: 47 atoms) on 16 vCPUs (Intel Xeon), summing to 1.9 min.", "r²SCAN single point, 5 runs (47 atoms): from 33 s (3×3×3 k-mesh, spin-polarised) to 85 s (6×6×6 k-mesh) on 16 vCPUs, summing to 4.6 min.", "r²SCAN single point, 3 runs: from 4 s (3 atoms, 432 k-points) to 23 s (47 atoms, 3×3×3 k-mesh) on 4 vCPUs, summing to 35 s.", "Together these used 1.9 vCPU-hours.", "Its runs, timed or not, include those on the perfect crystal, but not any shared ones behind its element's energy."]}}